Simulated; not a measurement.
{"formula": "NaInSn2Br6", "space_group": "P1", "property": "electric field gradients and quadrupole couplings", "method": {"name": "r²SCAN+rVV10", "program": "dft", "known_error": "In our tests on 74 crystals, 83 quadrupole couplings of various elements lay typically 10% from the measured ones, and within 25% four times in five, though small ones can be far off."}, "notes": ["The gradients are for atoms at rest. Vzz is the tensor's principal value of largest size. A coupling is the size of eQVzz/h, for the isotope's tabulated quadrupole moment Q (Stone, IAEA, INDC(NDS)-0833, 2021). A site's number counts its element's sites in the structure's order.", "Spin–orbit coupling is left out, which can move the gradients at and beside In and Sn. In our tests it moved some heavy elements' by next to nothing, and Bi's in Bi₂Se₃ by over half.", "The remaining notes are on the crystal's structure and ground state.", "The gap of a halide in r²SCAN+rVV10 is typically 25 to 35% too narrow, by our tests."], "caution": "The crystal's structure or ground state is in some doubt; see the notes after the results.", "structure": {"cell": {"a": 6.966, "b": 8.202, "c": 7.146, "alpha": 67.89, "beta": 66.8, "gamma": 68.21}, "sites": [["Na", "1a", 0, 0, 0], ["In", "1a", 0.5668, 0.509, 0.4239], ["Sn", "1a", 0.3346, 0.285, 0.0817], ["Sn", "1a", 0.816, 0.8052, 0.6329], ["Br", "1a", 0.1613, 0.7141, 0.778], ["Br", "1a", 0.0856, 0.6337, 0.3357], ["Br", "1a", 0.341, 0.1879, 0.754], ["Br", "1a", 0.5712, 0.9388, 0.2216], ["Br", "1a", 0.7209, 0.3819, 0.8468], ["Br", "1a", 0.9314, 0.1207, 0.3714]], "relaxed_in": "r²SCAN+rVV10", "starting_structure": "a calculated one from the Alexandria database"}, "values": {"sites": {"Na": {"Vzz_1e21_V_per_m2": 0.53, "asymmetry": 0.49, "isotope": "23Na", "quadrupole_coupling_size_MHz": 1.32, "highest_NQR_line_MHz": 0.686}, "In": {"Vzz_1e21_V_per_m2": -2.24, "asymmetry": 0.66, "isotope": "115In", "quadrupole_coupling_size_MHz": 41.8, "highest_NQR_line_MHz": 6.71}, "Sn1": {"Vzz_1e21_V_per_m2": -9.29, "asymmetry": 0.04}, "Sn2": {"Vzz_1e21_V_per_m2": -13.4, "asymmetry": 0.18}, "Br1": {"Vzz_1e21_V_per_m2": 20.7, "asymmetry": 0.43, "Vzz_axis": "towards a neighbouring Sn", "isotope": "79Br", "quadrupole_coupling_size_MHz": 155, "highest_NQR_line_MHz": 79.6}, "Br2": {"Vzz_1e21_V_per_m2": 25.0, "asymmetry": 0.12, "Vzz_axis": "towards a neighbouring Sn", "isotope": "79Br", "quadrupole_coupling_size_MHz": 186, "highest_NQR_line_MHz": 93.4}, "Br3": {"Vzz_1e21_V_per_m2": 21.4, "asymmetry": 0.65, "Vzz_axis": "towards a neighbouring Sn", "isotope": "79Br", "quadrupole_coupling_size_MHz": 160, "highest_NQR_line_MHz": 85.3}, "Br4": {"Vzz_1e21_V_per_m2": 22.1, "asymmetry": 0.08, "Vzz_axis": "towards a neighbouring Sn", "isotope": "79Br", "quadrupole_coupling_size_MHz": 165, "highest_NQR_line_MHz": 82.7}, "Br5": {"Vzz_1e21_V_per_m2": 16.1, "asymmetry": 0.37, "Vzz_axis": "towards a neighbouring Sn", "isotope": "79Br", "quadrupole_coupling_size_MHz": 120, "highest_NQR_line_MHz": 61.3}, "Br6": {"Vzz_1e21_V_per_m2": 23.5, "asymmetry": 0.24, "Vzz_axis": "towards a neighbouring Sn", "isotope": "79Br", "quadrupole_coupling_size_MHz": 175, "highest_NQR_line_MHz": 88.5}}}, "ground_state": {"method": "r²SCAN+rVV10", "program": "dft", "energy_above_hull_meV_per_atom": 49, "magnetic_order": "none"}, "notes_on_the_results": {"notes": ["By Löwdin's projections, Br2's p orbital along the axis of Vzz holds 1.62 electrons, and the two across it 1.89 each on average; Br4's p orbital along the axis of Vzz holds 1.63 electrons, and the two across it 1.90 each on average; Br6's p orbital along the axis of Vzz holds 1.63 electrons, and the two across it 1.89 each on average. These counts move charge from anions to cations, so they compare only between sites with like neighbours, and to about 0.03 electron. In our tests such counts followed large changes of a gradient, but not always those of about 10%.", "The remaining notes are on the crystal's structure and ground state.", "The crystal's relaxation moved far from the starting structure."]}, "run_times": {"this_property": ["r²SCAN+rVV10 single point with electric field gradients (10 atoms, 144 k-points): 21 s on 16 vCPUs (Intel Xeon).", "r²SCAN+rVV10 single point (10 atoms, 144 k-points): 26 s on 16 vCPUs (Intel Xeon).", "Together these used 13 vCPU-minutes."]}}